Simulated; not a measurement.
{"formula": "CaAg2F8", "space_group": "C2/c", "property": "orbital make-up of the electronic states", "method": {"name": "r²SCAN, with Löwdin's projections of the states", "program": "our DFT code", "known_error": "In our tests on 61 crystals, our DFT code and VASP agreed within 0.05 eV on a centre and 1 point on a share nine times in ten, but another choice of orbitals often changes a share by 10 to 60% of itself, and typically moves a centre by 0.1 eV, or by 0.3 for an early metal's d and 0.7 for a metal's p."}, "notes": ["Our DFT code projects the states on free atoms' orbitals, made orthogonal by Löwdin's method, and our own script averages over energy, so counts and shares are approximate.", "A shell's centre is the mean energy of the middle 80% of its filled states, over all its element's atoms, and its marks are the means around their 10% and 90% points. Its count includes its share of the bonds, so a formally empty shell has one too.", "What a shell has below the lowest energy that is counted, as in the 2s bands of N, O and F, is left out, so its count can be short.", "Energies are from the valence-band top, and states are counted down to −12 eV. A shell may have gaps between its marks, so its centre is a mean and needn't be a level. Weight in a distant band can pull a mark far out, and the centre too.", "The shares of the highest filled and the lowest empty state are means over any states that are degenerate with them. Those within 0.3 eV can differ, since a flatter band nearby can outweigh that state.", "The rest of the states lies in shells that aren't named, such as most elements' outer s, or in no orbital, as between the atoms. Most metals' empty p shells aren't projected on, so their neighbours' counts and shares take in part of that weight.", "The empty d shell of Ca is projected on for the shares, and not for the counts.", "The d shell of Ca is wide enough to take in part of the neighbours' states, so its weight in the filled states can be too high.", "The remaining notes are on the crystal's structure and ground state.", "In our tests on oxides and fluorides of Cu or Ag that is beyond divalent, the gap in r²SCAN was typically 45 to 65% narrower than HSE06's, which may itself be too wide."], "caution": "The crystal's structure or ground state is in some doubt; see the notes after the results.", "structure": {"cell": {"a": 6.049, "b": 11.323, "c": 10.384, "beta": 96.39}, "sites": [["Ag", "8f", 0.1796, 0.1095, 0.0771], ["Ca", "4e", 0, 0.8501, 0.25], ["F", "8f", 0.1652, 0.0216, 0.9168], ["F", "8f", 0.032, 0.2327, 0.9687], ["F", "8f", 0.2737, 0.2943, 0.7685], ["F", "8f", 0.281, 0.0281, 0.6745]], "relaxed_in": "r²SCAN", "starting_structure": "a calculated one from the Alexandria database"}, "values": {"filled_shells": {"Ag 4d": {"electrons_per_atom": 8.9, "centre_eV": -2.96, "lower_mark_eV": -5.2, "upper_mark_eV": -0.4}, "F 2p": {"electrons_per_atom": 5.6, "centre_eV": -2.11, "lower_mark_eV": -4.6, "upper_mark_eV": -0.5}}, "shares_within_0.3_eV_of_the_valence_band_top_percent": {"F 2p": 58, "Ag 4d": 40, "the rest": 2}, "shares_within_0.3_eV_of_the_conduction_band_bottom_percent": {"F 2p": 53, "Ag 4d": 44, "Ca 3d": 1, "the rest": 3}, "shares_of_the_highest_filled_state_percent": {"F 2p": 55, "Ag 4d": 42, "the rest": 2}, "shares_of_the_lowest_empty_state_percent": {"F 2p": 51, "Ag 4d": 45, "Ca 3d": 1, "the rest": 3}}, "ground_state": {"method": "r²SCAN", "program": "our DFT code", "energy_above_hull_meV_per_atom": 55, "magnetic_order": "none"}, "notes_on_the_results": {"notes": ["The remaining notes are on the crystal's structure and ground state.", "The crystal's relaxation moved far from the starting structure.", "The crystal lies 55 meV per atom above another structure of this formula, one built by analogy with a form of HgAu₂F₈, in space group P4/mcc."]}, "run_times": {"this_property": ["Our DFT code, r²SCAN single point with density of states, 2 runs (22 atoms, 75 k-points, 726-point k-mesh for the density of states): 35 to 42 s each on 16 vCPUs (AMD EPYC).", "Of these, the runs added for the analysis of the shells (methods run: r²SCAN) used 9.3 vCPU-minutes.", "Of these, the runs added for the analysis of the band edges (methods run: r²SCAN) used 11 vCPU-minutes.", "A calculation may also rest on runs that weren't added for it."]}}